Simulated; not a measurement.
{"material": "I4/mmm In(101) on I4/mmm SnF₄(001)", "family": "metals on semiconductors and insulators", "design": {"substrate": "SnF4", "film": "In", "fit": 1}, "method": "One abrupt interface between two stoichiometric slabs in vacuum, at 0 K, with the film strained to the substrate. Indices are on the axes of each space group's standard setting. Each crystal was relaxed beforehand in r²SCAN+rVV10 in VASP. The learned potential PET-MAD ranked its faces and endings, and with D3 chose the arrangement, and but for magnetic metals and some other magnets set the film's thinning and inner displacements and each slab's far face, which DFT holds as they are. r²SCAN+rVV10 in our DFT code (PAW, 480 eV, dipole correction) relaxed up to 6 Å on each side of the interface, and the same atoms of each slab alone, for up to three pairs of endings. The values are those of the pair with the highest work of separation less the cost of its two cuts, which is the potential's less what the bare slabs gain in DFT. Band edges are those of the unstrained bulk crystals in HSE06, plus any spin–orbit shift from r²SCAN in VASP, lined up by the atoms' potentials in each slab's middle, and followed to the interface along any field there.", "check_against_measurements": {"summary": "The barriers were compared with published measurements on 249 pairs, whatever face was measured and with a pair's two barriers related by its measured gap, and were 0.45 eV off for electrons and 0.53 for holes (root mean square), with the largest misses on wide gaps. Their differences between two substrates under one metal beat predicting none, though for electrons only narrowly without the gaps of over 5 eV, but those between two metals on one substrate didn't: they were 0.44 eV off against 0.38, though 70% of those measured at 0.2 eV or more had the right sign. The works were compared with those of 62 pairs, mostly from liquid drops on ceramics or glass and then raised by 28% (the median by which the solid metals' calculated surface energies exceed their liquids' measured surface tensions), and were 0.76 J/m² too high on average, most of all on nitrides, SiC and diamond, and their differences were worse than predicting none (1.04 against 0.54 J/m²). The dipole is unchecked. Where two metals' barriers were calculated to differ by 0.65 eV or more, the measured difference was typically a third of that, so a ranking of metals is the calculation's, and may not hold in real contacts. The 25 electron barriers that were calculated at 0.6 eV or less, with 1.5 eV or more for holes, were 0.5 eV too low on average. About a fifth of the library was added after this comparison: most of its magnets, ordered alloys and semimetals, every crystal of over 24 atoms, and those with Pr, Nd or a noble gas. Eleven electron barriers with those metals, seven of them Cr's, were then 0.77 eV off, or 0.43 without Cr on BN, which was 2.2 eV too low. Three more were stopped unfinished.", "properties": {"electron barrier": {"bar": "missed, with an error in a change of substrate of 0.63 eV, against a bar of 0.40 and 1.31 for predicting no change", "least_change_taken_as_resolved": "0.65 eV"}, "hole barrier": {"bar": "missed, with an error in a change of substrate of 0.80 eV, against a bar of 0.40 and 1.71 for predicting no change", "least_change_taken_as_resolved": "0.8 eV"}}, "failed": {"a barrier's change between two metals on one substrate": "an error of 0.44 eV, against a bar of 0.40 and 0.38 for predicting no change", "work of separation": "an error in a change of 1.04 J/m², against a bar of 0.45 and 0.54 for predicting no change"}}, "warnings": ["Nothing tests how far the two crystals would react in time, or whether this interface could be grown. Other faces, endings or oxygen contents can give very different values."], "caution": "Some of these results are doubtful; see the notes after them.", "substrate": {"formula": "SnF4", "space_group": "I4/mmm", "face": "(001)", "cells_in_the_ending": 1, "outer_planes_before_relaxing": "F, SnF₂ at 1.9 Å", "on_the_relaxed_bare_face": "each element's outermost atom lies at a depth of 0.0 Å for F and 1.9 Å for Sn", "hse06_gap_eV": 5.54, "r2scan_rvv10_gap_without_spin_orbit_coupling_eV": 4.07, "spin_orbit_coupling_included": true, "bare_ionisation_energy_eV": 12.5, "bare_electron_affinity_eV": 6.96}, "film": {"formula": "In", "space_group": "I4/mmm", "face": "(101)", "cells_in_the_ending": 1, "outer_planes_before_relaxing": "In, In at 2.7 Å", "note": "The lattice lengths are the unstrained crystal's, and the bare levels the strained film's.", "bare_work_function_eV": 3.93}, "fit": "5 cells of In(101) on 3 of SnF₄(001), with [1-3-1] along [110], in 49.6 Å² and 100 atoms; the film is strained by +3.8% and +0.2% in the plane and −3.2% along its normal", "values": {"electron_barrier_eV": 0.04, "hole_barrier_eV": 5.5, "work_of_separation_J_per_m2": 0.51, "shortest_distance_across_A": 2.37, "interface_dipole_eV": -3.07}, "standard_errors": {"electron_barrier_eV": 0.2, "hole_barrier_eV": 0.2, "interface_dipole_eV": 0.2}, "definitions": {"electron_barrier_eV": "The substrate's conduction edge less the Fermi level.", "hole_barrier_eV": "The Fermi level less the substrate's valence edge.", "work_of_separation_J_per_m2": "The energy to part the interface into two relaxed slabs, with the film still strained.", "shortest_distance_across_A": "The shortest distance between an atom of the substrate and one of the film.", "interface_dipole_eV": "How far joining raises the film's levels against the substrate's, from where a common vacuum level puts them.", "standard_errors": "Rough allowances for tied endings, a field in a slab, charge in r²SCAN's bands or a semimetal's gap on the k-mesh. They aren't statistical, and leave out the method's own error."}, "search": ["the learned potential PET-MAD, with D3's dispersion, relaxed 32 placings, and has a work of separation of 0.62 J/m² for this one", "SnF₄ ends, before relaxing and in one cell of its face, in F, SnF₂ at 1.9 Å"], "other_endings": [], "bonding": "shortest distance across 2.37 Å (In–F, the film's atom first); contacts within 1.17 times their covalent radii and 0.7 Å of both atoms' shortest: none", "structure": {"cell_A": [[4.065, 4.065, 0.0], [-8.129, 4.065, 0.0], [0.0, 0.0, 46.08]], "symbols": "F Sn F F F F Sn F F F F Sn F F F F Sn F F F F Sn F F F F Sn F F F F Sn F F F F Sn F F F F Sn F F F F Sn F F F F Sn F F F F Sn F F F F Sn F F F F Sn F F F F Sn F F F In In In In In In In In In In In In In In In In In In In In In In In In In", "substrate_atoms": 75, "positions_from_the_learned_potential_A": [[-4.08, 4.07, 7.03], [-4.07, 4.06, 8.91], [-4.07, 6.09, 8.89], [-2.04, 4.06, 8.89], [-4.07, 4.07, 10.8], [-2.03, 6.1, 10.93], [-2.03, 6.1, 12.82], [-2.03, 4.06, 12.82], [-4.06, 6.1, 12.82], [-2.03, 6.1, 14.72], [-4.06, 4.06, 14.72], [-4.06, 4.06, 16.62], [-4.06, 6.1, 16.62], [-2.03, 4.06, 16.62], [-4.06, 4.06, 18.52], [-2.03, 6.1, 18.53], [-2.03, 6.1, 20.43], [-2.03, 4.06, 20.43], [-4.06, 6.1, 20.43], [-2.03, 6.1, 22.35], [-4.08, 4.09, 22.31], [-4.05, 4.08, 24.19], [-4.05, 6.12, 24.43], [-2.01, 4.08, 24.36], [-3.99, 4.03, 26.15], [4.05, 4.07, 7.03], [-4.07, 8.13, 8.91], [-0.0, 2.03, 8.89], [-6.1, 4.06, 8.89], [-0.0, 0.0, 10.8], [2.03, 2.03, 10.93], [2.03, 2.03, 12.82], [-6.1, 4.06, 12.82], [0.0, 2.03, 12.82], [2.03, 2.03, 14.72], [0.0, 0.0, 14.72], [0.0, 0.0, 16.62], [0.0, 2.03, 16.62], [-6.1, 4.06, 16.62], [4.06, 4.06, 18.52], [2.03, 2.03, 18.53], [2.03, 2.03, 20.43], [-6.1, 4.06, 20.43], [0.0, 2.03, 20.43], [2.03, 2.03, 22.35], [-4.05, 8.12, 22.31], [0.02, 0.02, 24.2], [0.01, 2.06, 24.36], [-6.08, 4.08, 24.43], [-0.04, 0.08, 26.15], [-0.01, 4.07, 7.03], [-0.0, 4.06, 8.91], [-0.0, 6.09, 8.89], [2.03, 4.06, 8.89], [-0.0, 4.07, 10.8], [-2.03, 2.03, 10.93], [-2.03, 2.03, 12.82], [2.03, 4.06, 12.82], [-0.0, 6.1, 12.82], [-2.03, 2.03, 14.72], [0.0, 4.06, 14.72], [0.0, 4.06, 16.62], [-0.0, 6.1, 16.62], [2.03, 4.06, 16.62], [-0.0, 4.06, 18.52], [-2.03, 2.03, 18.53], [-2.03, 2.03, 20.43], [2.03, 4.06, 20.43], [-0.0, 6.1, 20.43], [-2.03, 2.03, 22.35], [0.0, 4.07, 22.27], [0.02, 4.09, 24.15], [-4.06, 2.05, 24.35], [2.04, 4.07, 24.36], [0.02, 4.09, 26.11], [-4.07, 7.32, 39.05], [-0.58, 1.07, 36.4], [-6.83, 4.61, 33.85], [-4.15, 7.33, 31.29], [-5.67, 5.8, 28.68], [-2.45, 1.63, 39.05], [-3.02, 3.51, 36.4], [-1.14, 2.98, 33.85], [-2.49, 1.62, 31.28], [0.05, 4.14, 28.54], [0.8, 2.44, 39.05], [0.24, 4.33, 36.4], [2.11, 3.8, 33.85], [0.73, 2.43, 31.31], [-0.74, 0.87, 28.48], [-4.89, 4.07, 39.05], [-5.45, 5.95, 36.4], [-3.58, 5.42, 33.85], [-4.91, 4.03, 31.29], [-2.37, 6.55, 28.68], [-1.63, 4.88, 39.05], [-2.2, 6.76, 36.4], [-0.33, 6.24, 33.85], [-1.68, 4.84, 31.31], [-3.23, 3.35, 28.48]], "relaxed_positions_A": [[-4.08, 4.07, 7.03], [-4.07, 4.06, 8.91], [-4.07, 6.09, 8.89], [-2.04, 4.06, 8.89], [-4.07, 4.07, 10.8], [-2.03, 6.1, 10.93], [-2.03, 6.1, 12.82], [-2.03, 4.06, 12.82], [-4.06, 6.1, 12.82], [-2.03, 6.1, 14.72], [-4.06, 4.06, 14.72], [-4.06, 4.06, 16.62], [-4.06, 6.1, 16.62], [-2.03, 4.06, 16.62], [-4.06, 4.06, 18.52], [-2.03, 6.1, 18.53], [-2.03, 6.1, 20.43], [-2.03, 4.06, 20.43], [-4.06, 6.1, 20.43], [-2.04, 6.09, 22.33], [-4.06, 4.09, 22.28], [-4.05, 4.07, 24.19], [-4.05, 6.11, 24.39], [-2.01, 4.07, 24.31], [-3.99, 4.01, 26.16], [4.05, 4.07, 7.03], [-4.07, 8.13, 8.91], [-0.0, 2.03, 8.89], [-6.1, 4.06, 8.89], [-0.0, 0.0, 10.8], [2.03, 2.03, 10.93], [2.03, 2.03, 12.82], [-6.1, 4.06, 12.82], [0.0, 2.03, 12.82], [2.03, 2.03, 14.72], [0.0, 0.0, 14.72], [0.0, 0.0, 16.62], [0.0, 2.03, 16.62], [-6.1, 4.06, 16.62], [4.06, 4.06, 18.52], [2.03, 2.03, 18.53], [2.03, 2.03, 20.43], [-6.1, 4.06, 20.43], [0.0, 2.03, 20.43], [2.03, 2.02, 22.33], [-4.04, 8.13, 22.28], [0.01, 0.01, 24.18], [0.01, 2.05, 24.31], [-6.08, 4.08, 24.39], [-0.05, 0.07, 26.16], [-0.01, 4.07, 7.03], [-0.0, 4.06, 8.91], [-0.0, 6.09, 8.89], [2.03, 4.06, 8.89], [-0.0, 4.07, 10.8], [-2.03, 2.03, 10.93], [-2.03, 2.03, 12.82], [2.03, 4.06, 12.82], [0.0, 6.1, 12.82], [-2.03, 2.03, 14.72], [0.0, 4.06, 14.72], [0.0, 4.06, 16.62], [0.0, 6.1, 16.62], [2.03, 4.06, 16.62], [0.0, 4.06, 18.52], [-2.03, 2.03, 18.53], [-2.03, 2.03, 20.43], [2.03, 4.06, 20.43], [0.0, 6.1, 20.43], [-2.04, 2.02, 22.33], [0.02, 4.08, 22.22], [0.01, 4.08, 24.13], [-4.05, 2.04, 24.31], [2.04, 4.08, 24.31], [0.01, 4.07, 26.11], [-4.19, 7.55, 39.06], [-0.69, 1.31, 36.41], [-6.95, 4.84, 33.86], [-4.13, 7.33, 31.2], [-5.64, 5.72, 28.56], [-2.56, 1.86, 39.06], [-3.13, 3.74, 36.41], [-1.25, 3.22, 33.86], [-2.48, 1.63, 31.21], [0.07, 4.09, 28.48], [0.69, 2.67, 39.06], [0.12, 4.56, 36.41], [2.0, 4.03, 33.86], [0.76, 2.44, 31.22], [-0.74, 0.82, 28.41], [-5.0, 4.3, 39.06], [-5.57, 6.18, 36.41], [-3.69, 5.66, 33.86], [-4.9, 4.04, 31.2], [-2.38, 6.5, 28.56], [-1.75, 5.11, 39.06], [-2.32, 7.0, 36.41], [-0.44, 6.47, 33.86], [-1.67, 4.86, 31.22], [-3.21, 3.27, 28.4]], "largest_force_eV_per_A": 0.081}, "notes_on_the_results": {"known_limit": "Against measurements of liquid metals on crystals with a gap, this method's works of separation did worse than predicting no change. They are those of ideal, clean faces, and can be many times the measured ones, above all on diamond, SiC and nitrides. Our DFT code often warns that a k-mesh, which is shifted off Γ, lacks the crystal's symmetry. For 107 bulk crystals with that warning, the HSE06 gaps were within 0.1 eV of VASP's. Its effect on the slabs is untested. ", "warnings": ["The Fermi level has reached r²SCAN's own conduction band, whose carriers hold it back, so the barriers are less sure. The edges are read just behind the relaxed atoms.", "The calculated cell of In differs in shape from its measured one by over 5%, so the fit and the strains may not be the real crystal's."]}, "run_times": ["structure search with the learned potential PET-MAD and D3 (100 atoms): 269 s on 16 vCPUs (Intel Xeon).", "r²SCAN+rVV10 potentials and edges of a bulk crystal in our DFT code (5 atoms): 5 s on 16 vCPUs (AMD EPYC).", "HSE06 band edges of a bulk crystal in our DFT code (5 atoms): 6 s on 16 vCPUs (AMD EPYC).", "r²SCAN+rVV10 relaxation of a slab in our DFT code, 3 runs (25 to 100 atoms): 28 to 246 s each on 16 vCPUs (AMD EPYC).", "r²SCAN+rVV10 single point of a slab in our DFT code, 3 runs (25 to 100 atoms): 17 to 206 s each on 16 vCPUs (AMD EPYC, Intel Xeon)."]}